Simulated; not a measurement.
{"formula": "GaAl2N3", "space_group": "Cc", "property": "relaxed structure and formation energy", "method": {"name": "r²SCAN", "program": "dft", "known_error": "On compounds other than oxides and halides in our tests, it missed measured formation enthalpies by 0.06 eV per atom and volumes by 1.6% on average. Its competing phases and elements may have used any of our builds. Put on one zero, their energies agreed within 0.13 meV per atom in nine of ten, but about one magnetic run in fifty ended in another state."}, "notes": ["A learned potential took the relaxation's first steps, and DFT finished it. No distortion of lower symmetry was looked for, except any that an order of spins or orbitals brings, so the crystal may be unstable against one.", "The hull is built from a list of measured and predicted phases of these elements, in the same method. Most of those were relaxed by a learned potential and then loosely by DFT, which in a few left the potential's cell as it was.", "A label such as Al1 counts that element's sites, in the structure's order.", "The formation energy is relative to α-Ga, fcc Al and N₂ molecules.", "The gap in r²SCAN is typically 20 to 30% too narrow, by our tests."], "structure": {"cell": {"a": 5.403, "b": 9.359, "c": 5.404, "beta": 109.48}, "sites": [["Ga", "4a", 0, 0.0844, 0], ["Al", "4a", 0, 0.2512, 0.4998], ["Al", "4a", 0.4993, 0.0831, 0.4998], ["N", "4a", 0.3692, 0.4123, 0.118], ["N", "4a", 0.3716, 0.245, 0.6281], ["N", "4a", 0.3837, 0.083, 0.1286]], "relaxed_in": "r²SCAN", "before_relaxation": {"source": "a calculated one from the Alexandria database", "space_group": "Cc", "cell": {"a": 5.447, "b": 9.435, "c": 5.447, "beta": 109.51}, "sites": [["Ga", "4a", 0, 0.0846, 0], ["Al", "4a", 0.0001, 0.2513, 0.4999], ["Al", "4a", 0.4994, 0.083, 0.5], ["N", "4a", 0.369, 0.4121, 0.1175], ["N", "4a", 0.3714, 0.2447, 0.6283], ["N", "4a", 0.3843, 0.083, 0.1289]]}}, "values": {"formation_energy_eV_per_atom": -1.287, "energy_above_hull_meV_per_atom": 18, "cohesive_energy_eV_per_atom": 5.35, "band_gap_eV": 3.86, "gap_is_direct": true, "least_direct_gap_eV": 3.86, "density_g_per_cm3": 4.27, "volume_Å3_per_atom": 10.73, "magnetic_order": "none", "dimensions_of_bonding": 3, "is_polar": true, "nearest_neighbours_Å": {"Al–N": 1.88, "Ga–N": 1.95}, "neighbours": {"Ga": "4 N (3 at 1.95 and 1 at 1.96 Å) [GaN₄ tetrahedron]", "Al1": "4 N (1 at 1.88 and 3 at 1.89 Å) [AlN₄ tetrahedron]", "Al2": "4 N (1 at 1.88 and 3 at 1.89 Å) [AlN₄ tetrahedron]", "N1": "2 Al at 1.88 Å and 2 Ga at 1.95 Å", "N2": "3 Al at 1.89 Å and 1 Ga at 1.96 Å", "N3": "3 Al at 1.89 Å and 1 Ga at 1.95 Å"}, "shortest_distances_of_other_pairs_Å": {"Al–Al": 3.11, "Ga–Al": 3.11, "Ga–Ga": 3.13}, "lowest_mixture_of_other_formulas": [{"formula": "AlN", "space_group": "P6_3mc", "share_of_atoms": 0.667, "formation_energy_eV_per_atom": -1.631, "structure_is_from": "the Materials Project"}, {"formula": "GaN", "space_group": "P6_3mc", "share_of_atoms": 0.333, "formation_energy_eV_per_atom": -0.653, "structure_is_from": "the Materials Project"}], "energy_above_that_mixture_meV_per_atom": 18}, "measured": ["Measured on Al2GaN3 (alloy, P63mc): band gap 4.87 eV (film, optical transmittance and reflectance)."], "notes_on_the_results": {"notes": ["Through its 4 N, Ga shares corners with 2 Ga (Ga–N–Ga 107°) and 10 Al. Through its 4 N, each Al shares corners with 5 Ga and 7 Al (Al–N–Al 110 to 112°).", "Another structure of this formula, one from the Materials Project in space group Cm, lies 12 meV per atom below the crystal. That structure has a formation energy of −1.299 eV per atom and 10.7 Å³ per atom, and is listed with 12 atoms in its primitive cell. On its own mesh of k-points, that structure's gap is 3.9 eV in r²SCAN.", "No moments survive from a start with parallel spins.", "The band gap is direct, at Γ."]}, "run_times": {"relaxation_and_ground_state": ["The learned potential PET-MAD, first guess at the structure, which DFT may not use (12 atoms): 12 s on 4 vCPUs (Intel Xeon).", "r²SCAN single point, 2 runs (12 atoms): 14 s (80 k-points, spin-polarised) and 19 s (288 k-points) on 4 vCPUs (AMD EPYC).", "r²SCAN relaxation (12 atoms, 80 k-points, 4 steps): 11 s on 4 vCPUs (AMD EPYC).", "r²SCAN single point with band energies (12 atoms, 80 k-points, bands at 150 k-points): 9 s on 16 vCPUs (AMD EPYC).", "r²SCAN single point with band energies (12 atoms, 80 k-points, bands at 15 k-points): 10 s on 4 vCPUs (AMD EPYC).", "Together these used 6.8 vCPU-minutes."]}}